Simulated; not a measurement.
{"material": "amorphous Hf₉₀Mg₁₀ oxynitride with 15% N", "family": "amorphous high-κ oxides", "design": {"base": "Hf", "second": "Mg", "second_percent": 10, "third": null, "third_percent": 0, "fourth": null, "fourth_percent": 0, "nitrogen": 15}, "nominal_atomic_percent": {"Hf": 32.52, "Mg": 3.61, "N": 9.58, "O": 54.29}, "method": "One cell of this glass, which learned potentials quenched from the melt and DFT then relaxed. One cell's values scatter about the glass's. Springs kept the hot anions from pairing. So fast a quench leaves more disorder than a real glass has, and the composition may really crystallise or unmix. VASP then calculated the cells in r²SCAN+rVV10 at one k-point, without spin. A cell counts as relaxed if no force is over 0.15 eV/Å. A learned potential proposes how the ions follow a strain or a field, and directions in which it slides are pinned. That can leave one cell's modulus a fifth too high. The moduli are Voigt's averages, an upper bound. Neighbours are counted within 1.32 times the cation's usual distance to its three nearest anions, and their means are over the cations. The mean bond length averages each kind of bond's median. The formation energy is from the elements' crystals and molecules, whose runs had their own cutoff and k-meshes, with no correction. The electrons' responses are plain r²SCAN's. The spectrum is of independent electrons on a finer mesh, with the empty bands raised by HSE06's shift. Tauc's line is fitted where α is 30,000 to 200,000 per cm, and no gap is given where it ends well below the cells' lowest transitions. The index is at 633 nm, from ε∞ in a finite field, with that spectrum's dispersion.", "check_against_measurements": {"summary": "Against measurements on dense films and bulk glasses of oxides and oxynitrides, this method's mean error, and its root-mean-square error in a change, were: density 1% low and 5% (45 cases); Young's modulus 18% low and 21% (29 cases); index 1% high and 3% (34 cases); dielectric constant κ 3% low and 37% (76 cases); Tauc gap 13% low and 23% (31 cases, and 1 with no value). Over amorphous materials of all sorts, they were 1% high and 2% for 50 bond lengths, and 1% high and 13% for 53 coordination numbers. No formation energy or thermal conductivity was compared.", "properties": {"density": {"bar": "met", "least_change_taken_as_resolved": "12%"}, "Young's modulus": {"bar": "missed, with an error in a change of 21% (23% among films), against a bar of 11% and 64% for predicting no change", "least_change_taken_as_resolved": "26%"}, "refractive index": {"bar": "missed, with an error in a change of 4.1% among films, against a bar of 3.5% and 19% for predicting no change", "least_change_taken_as_resolved": "7%"}, "dielectric constant κ": {"bar": "missed, with an error in a change of 37% (45% among films), against a bar of 15% and 90% for predicting no change", "least_change_taken_as_resolved": "57%"}, "Tauc gap": {"bar": "missed, with an error in a change of 23%, against a bar of 9% and 39% for predicting no change", "least_change_taken_as_resolved": "26%"}, "mean bond length": {"bar": "missed, with an error in a change of 2.7% among films, against a bar of 2% and 22% for predicting no change", "least_change_taken_as_resolved": "4%"}, "mean coordination number": {"bar": "missed, with an error in a change of 13% (15% among films), against a bar of 10% and 69% for predicting no change", "least_change_taken_as_resolved": "17%"}}}, "atoms_in_the_cell": {"Hf": 33, "Mg": 4, "N": 10, "O": 55}, "density_g_per_cm3": 9.252, "youngs_modulus_gpa": 146.817, "mean_coordination": 6.054, "mean_bond_length_angstrom": 2.117, "formation_energy_ev_per_atom": -3.329, "static_dielectric_constant": 21.758, "refractive_index": 2.182, "tauc_gap_ev": 4.12, "bulk_modulus_gpa": 136.439, "shear_modulus_gpa": 55.585, "electronic_dielectric_constant": 4.574, "hse06_gap_between_levels_at_gamma_ev": 3.628, "failures": [], "structure_from_the_learned_potential": {"cubic_cell_side_angstrom": 10.816, "positions_angstrom": {"Hf": [[3.228, 8.262, 9.098], [0.839, 0.717, 8.325], [5.787, 5.854, 6.374], [1.964, 6.423, 6.746], [6.103, 2.955, 7.834], [1.606, 9.578, 5.936], [2.8, 5.762, 3.564], [10.267, 4.572, 1.746], [9.28, 2.755, 7.924], [5.451, 4.798, 2.275], [10.631, 7.298, 3.341], [6.174, 10.399, 10.294], [0.093, 2.687, 4.859], [2.615, 2.893, 2.637], [4.004, 0.663, 7.889], [4.283, 8.533, 4.887], [0.164, 10.582, 3.171], [3.491, 10.779, 2.422], [6.03, 6.206, 9.881], [2.225, 5.814, 0.169], [3.426, 3.697, 5.756], [0.829, 9.228, 0.303], [10.585, 1.782, 0.571], [9.159, 9.807, 9.011], [7.145, 2.812, 0.302], [9.6, 8.231, 6.24], [7.754, 3.545, 4.254], [9.927, 6.348, 9.074], [8.368, 0.762, 5.711], [5.474, 8.286, 1.746], [6.42, 9.029, 7.232], [8.493, 7.969, 0.856], [3.824, 2.803, 10.357]], "Mg": [[1.165, 3.724, 8.538], [5.315, 1.01, 4.894], [7.449, 7.148, 3.786], [7.682, 0.151, 2.474]], "N": [[3.332, 4.806, 1.688], [2.984, 8.328, 6.705], [10.462, 8.793, 1.968], [5.283, 1.636, 9.364], [3.891, 5.77, 5.706], [7.318, 8.711, 2.4], [0.944, 3.156, 1.396], [9.694, 3.872, 3.591], [7.228, 1.419, 4.209], [4.554, 2.198, 6.603]], "O": [[6.606, 5.386, 3.958], [8.248, 9.886, 10.792], [9.624, 0.701, 2.076], [7.738, 3.231, 9.208], [9.075, 2.854, 5.863], [6.78, 0.97, 0.875], [10.064, 4.579, 8.204], [6.147, 6.369, 1.288], [10.767, 6.845, 7.107], [10.791, 9.039, 4.671], [1.954, 6.734, 8.761], [6.115, 7.715, 5.449], [8.013, 9.598, 5.955], [6.792, 4.126, 6.142], [1.26, 1.523, 3.565], [1.579, 10.671, 1.582], [4.971, 9.708, 3.377], [1.437, 6.83, 4.714], [5.088, 10.165, 6.104], [10.198, 0.705, 4.872], [5.541, 4.089, 0.103], [10.706, 0.005, 10.143], [8.535, 8.056, 7.968], [2.132, 4.451, 7.048], [2.056, 9.841, 9.301], [0.078, 9.594, 7.336], [9.181, 6.406, 2.093], [0.177, 5.602, 10.636], [8.162, 6.343, 10.133], [2.275, 7.909, 0.316], [2.613, 4.254, 9.782], [1.82, 3.906, 4.408], [1.066, 5.975, 2.321], [3.877, 1.446, 3.649], [6.918, 3.447, 2.253], [4.586, 9.938, 0.84], [4.145, 6.712, 10.207], [6.337, 8.3, 10.61], [7.232, 10.299, 8.545], [4.797, 9.676, 8.694], [9.558, 0.706, 7.938], [2.604, 1.705, 9.007], [3.528, 1.746, 1.171], [7.417, 1.674, 7.19], [2.259, 0.387, 6.791], [2.522, 9.692, 4.096], [10.815, 2.375, 9.428], [9.116, 7.046, 4.729], [4.209, 4.021, 3.822], [9.118, 3.167, 0.693], [5.525, 4.872, 8.284], [0.506, 2.371, 6.951], [10.156, 8.226, 10.058], [4.197, 7.224, 3.192], [5.884, 7.247, 7.998]]}}, "structure_relaxed_by_dft": {"cubic_cell_side_angstrom": 10.794, "positions_angstrom": {"Hf": [[3.233, 8.238, 9.077], [0.834, 0.734, 8.285], [5.771, 5.839, 6.36], [1.963, 6.395, 6.737], [6.08, 2.947, 7.832], [1.602, 9.549, 5.93], [2.794, 5.751, 3.555], [10.248, 4.572, 1.71], [9.245, 2.767, 7.906], [5.448, 4.803, 2.285], [10.599, 7.269, 3.33], [6.166, 10.391, 10.28], [0.099, 2.673, 4.84], [2.609, 2.887, 2.623], [3.987, 0.641, 7.891], [4.281, 8.52, 4.885], [0.165, 10.549, 3.161], [3.48, 10.763, 2.429], [6.024, 6.175, 9.863], [2.221, 5.805, 0.16], [3.418, 3.67, 5.735], [0.839, 9.219, 0.286], [10.562, 1.764, 0.562], [9.147, 9.795, 8.977], [7.129, 2.816, 0.323], [9.568, 8.217, 6.21], [7.75, 3.55, 4.257], [9.903, 6.356, 9.034], [8.354, 0.762, 5.712], [5.454, 8.271, 1.739], [6.408, 9.004, 7.232], [8.463, 7.953, 0.842], [3.797, 2.792, 10.343]], "Mg": [[1.154, 3.725, 8.528], [5.298, 1.022, 4.905], [7.422, 7.148, 3.792], [7.664, 0.152, 2.484]], "N": [[3.319, 4.788, 1.685], [2.99, 8.305, 6.712], [10.439, 8.774, 1.959], [5.264, 1.609, 9.364], [3.874, 5.763, 5.689], [7.303, 8.712, 2.401], [0.956, 3.155, 1.352], [9.687, 3.856, 3.571], [7.214, 1.42, 4.205], [4.539, 2.18, 6.605]], "O": [[6.583, 5.383, 3.98], [8.241, 9.873, 10.764], [9.604, 0.696, 2.069], [7.712, 3.229, 9.206], [9.064, 2.835, 5.834], [6.782, 0.972, 0.882], [10.038, 4.587, 8.163], [6.166, 6.362, 1.293], [10.756, 6.858, 7.092], [10.768, 8.998, 4.659], [1.954, 6.703, 8.749], [6.099, 7.703, 5.448], [8.0, 9.578, 5.946], [6.796, 4.116, 6.158], [1.256, 1.518, 3.538], [1.571, 10.657, 1.566], [4.955, 9.677, 3.358], [1.436, 6.818, 4.707], [5.076, 10.147, 6.097], [10.179, 0.684, 4.857], [5.524, 4.087, 0.119], [10.69, 0.008, 10.097], [8.516, 8.033, 7.951], [2.117, 4.422, 7.023], [2.076, 9.832, 9.271], [0.066, 9.589, 7.317], [9.159, 6.391, 2.071], [0.172, 5.601, 10.596], [8.141, 6.323, 10.104], [2.275, 7.894, 0.309], [2.617, 4.258, 9.745], [1.811, 3.893, 4.391], [1.064, 5.961, 2.308], [3.856, 1.449, 3.672], [6.918, 3.45, 2.267], [4.578, 9.925, 0.831], [4.148, 6.704, 10.204], [6.343, 8.283, 10.596], [7.222, 10.284, 8.524], [4.803, 9.642, 8.677], [9.521, 0.716, 7.907], [2.58, 1.705, 9.009], [3.537, 1.729, 1.181], [7.397, 1.682, 7.183], [2.259, 0.385, 6.767], [2.517, 9.667, 4.093], [10.762, 2.384, 9.399], [9.087, 7.004, 4.725], [4.203, 4.021, 3.817], [9.108, 3.154, 0.696], [5.49, 4.855, 8.271], [0.509, 2.363, 6.929], [10.143, 8.212, 10.032], [4.208, 7.189, 3.186], [5.887, 7.219, 7.994]]}}, "run_times": ["melt and quench on the learned potential PET-MAD-S 1.6 (with VASP's single points, to correct its pressure), 6 runs (102 to 105 atoms): 7,859 to 8,468 s each on 4 vCPUs (AMD EPYC).", "r²SCAN+rVV10 relaxation in VASP, 6 runs (102 to 105 atoms): 538 to 943 s each on 16 vCPUs (AMD EPYC).", "r²SCAN response to a field in VASP, 4 runs (102 to 105 atoms): 1,173 to 2,238 s each on 16 vCPUs (AMD EPYC, Intel Xeon).", "r²SCAN+rVV10 force constants in VASP, 4 runs (102 to 105 atoms): 662 to 1,241 s each on 16 vCPUs (AMD EPYC).", "r²SCAN+rVV10 elastic constants in VASP, 6 runs (102 to 105 atoms): 847 to 1,670 s each on 16 vCPUs (AMD EPYC, Intel Xeon).", "HSE06 levels in VASP, 4 runs (102 to 105 atoms): 222 to 404 s each on 16 vCPUs (AMD EPYC, Intel Xeon).", "r²SCAN optical spectrum in VASP, 4 runs (102 to 105 atoms): 431 to 937 s each on 16 vCPUs (AMD EPYC, Intel Xeon)."]}